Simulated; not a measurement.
{"formula": "K3IrCl6", "space_group": "P2_1/c", "property": "Mössbauer parameters", "of": {"nucleus": "193Ir"}, "method": {"name": "r²SCAN+rVV10", "program": "dft", "known_error": "These runs use's own PAW data, which differ from the ground state's."}, "notes": ["Spin–orbit coupling is left out, which can move the gradients at and beside Ir. In our tests it moved some heavy elements' by next to nothing, and Bi's in Bi₂Se₃ by over half.", "The remaining notes are on the crystal's structure and ground state.", "In our tests on compounds of Rh, Ir, Pd, Pt or Au with oxygen or a halogen, the gap in r²SCAN+rVV10 was typically 30 to 50% narrower than HSE06's, which may itself be too wide.", "With spin–orbit coupling a gap in r²SCAN+rVV10 is usually too narrow, so it needn't be nearer the real one than the gap without."], "caution": "The crystal's structure or ground state is in some doubt; see the notes after the results.", "structure": {"cell": {"a": 12.433, "b": 7.405, "c": 11.755, "beta": 108.13}, "sites": [["K", "4e", 0.098, 0.0454, 0.3581], ["K", "4e", 0.3166, 0.5693, 0.2648], ["K", "4e", 0.3176, 0.0673, 0.1145], ["Ir", "2a", 0, 0, 0], ["Ir", "2d", 0.5, 0, 0.5], ["Cl", "4e", 0.0919, 0.2386, 0.6025], ["Cl", "4e", 0.1191, 0.0028, 0.8784], ["Cl", "4e", 0.124, 0.6893, 0.6419], ["Cl", "4e", 0.3504, 0.6934, 0.0053], ["Cl", "4e", 0.3586, 0.2066, 0.3965], ["Cl", "4e", 0.4999, 0.1315, 0.6827]], "relaxed_in": "r²SCAN+rVV10", "starting_structure": "a calculated one from the Materials Project"}, "values": {"sites": {"Ir1": {"isomer_shift_mm_per_s": -2.04, "quadrupole_splitting_mm_per_s": 0.72, "Vzz_1e21_V_per_m2": 4.55, "asymmetry": 0.38, "Vzz_axis": "towards a neighbouring Cl"}, "Ir2": {"isomer_shift_mm_per_s": -2.06, "quadrupole_splitting_mm_per_s": -0.38, "Vzz_1e21_V_per_m2": -2.43, "asymmetry": 0.31, "Vzz_axis": "towards a neighbouring Cl"}}, "mean_isomer_shift_mm_per_s": -2.05}, "ground_state": {"method": "r²SCAN+rVV10", "program": "dft", "energy_above_hull_meV_per_atom": 0, "magnetic_order": "none"}, "notes_on_the_results": {"notes": ["The parameters are for atoms at rest. Velocities are for the γ ray of 73 keV. The splitting has the sign of eQVzz, for the ground level's tabulated quadrupole moment Q of +751 mb (Stone, IAEA, INDC(NDS)-0833, 2021). A site's number counts its element's sites in the structure's order.", "By Löwdin's projections in the DFT code, Ir1's d orbitals hold 7.65 electrons, and dxy + dx²−y² − (dxz + dyz)/2 − dz² is +0.01, with z along the axis of Vzz; Ir2's d orbitals hold 7.65 electrons, and dxy + dx²−y² − (dxz + dyz)/2 − dz² is −0.02, with z along the axis of Vzz. These counts move charge from anions to cations, so they compare only between sites with like neighbours, and to about 0.03 electron. A positive imbalance makes Vzz more positive, but uneven p orbitals, which aren't counted, often outweigh it.", "The isomer shift is against Ir metal, from the density at the nucleus by a straight line that is fitted to the measured shifts of 7 sites. So few sites make the known error itself unsure, and five of them are complex ions, which we calculated in salts of our own choice.", "The remaining notes are on the crystal's structure and ground state.", "The ground state's band edges weren't searched for again with spin–orbit coupling, so its gap with that may be too wide."]}, "run_times": {"this_property": ["r²SCAN+rVV10 single point with electric field gradients (40 atoms, 36 k-points): 76 s on 4 vCPUs (Intel Xeon).", "r²SCAN+rVV10 single point (40 atoms, 36 k-points): 41 s on 16 vCPUs (AMD EPYC).", "Together these used 16 vCPU-minutes."]}}